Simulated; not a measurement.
{"material": "amorphous SiO₂/largely crystalline HfO₂ with an oxide layer of 75% Ge and 25% Be", "family": "dipole layers between amorphous silica and largely crystalline hafnia", "design": {"dopant": "Ge", "codopant": "Be", "share": 25}, "added_cations_1e14_per_cm2": {"Be": 1.81, "Ge": 5.44}, "method": "Learned potentials made this structure. NEP89 quenched the two films, and PET-MAD relaxed them, and then, with every mass set to 25 u, melted the middle of the stack at 5000 K, held it at 3200 K for 4.5 ps, cooled it to 1400 K in 9 ps and then to 100 K, and relaxed it. r²SCAN at 500 eV (PAW, Γ point, dipole correction) then relaxed it for up to 12 steps, towards 0.12 eV/Å. Atoms tagged 0 stayed where the potentials put them, and those tagged 2 moved as one body. The undoped stacks' and crystalline oxides' values were calculated beforehand in the DFT code, with the same PAW files. A threshold shift is the vacuum step of a blank, which is the same stack with a layer of HfO₂, less this stack's.", "check_against_measurements": "This method missed its check: for six elements, differences between mean shifts were 0.32 V off, where 0.25 was allowed and predicting no change gives 0.44. That supports a large change's direction, and not its size. The other quantities are unchecked. No measured shift was compared for Be. No measured shift was compared for Ge.", "limits": "There is no silicon channel, gate metal or fixed charge, and the layer was put at the interface by hand. The potentials have no explicit long-range electrostatics. PET-MAD's energies favour large dipoles more than r²SCAN's do, so it probably exaggerates differences between layers. The slab's free faces can set its gap. The melt's height is fixed by an assumed volume for each oxide, which the added thickness mostly repeats.", "note": "This is one small glass. Its step scatters from glass to glass by 0.6 to 1.2 V, depending on the layer, so only the mean of many is a prediction. A state's shares are as the DFT code divides it among the atoms, and another division would give other shares.", "zero_of_the_shifts": "The blank only adds HfO₂ to HfO₂, which should shift nothing, yet its vacuum step lies 0.26 ± 0.05 V from that of the stack with no layer, for an unknown cause. So the zero of these shifts is unsure by about that much, and those from the blank were mostly more negative than the measured ones. This layer's mean shift is negative from the blank and positive from the stack with no layer, so the calculation doesn't show which way it moves a threshold.", "threshold_shift_of_all_cells_V": {"mean": -0.013, "standard_error": 0.083, "cells": 125, "mean_from_the_stack_with_no_layer": 0.26}, "r2SCAN": {"vacuum_step_hafnia_less_silica_eV": -2.559, "slab_gap_eV": 3.646, "highest_filled_state_shares": {"O": 0.94, "Si": 0.03, "Hf": 0.0, "Be": 0.03, "Ge": 0.0}, "lowest_empty_state_shares": {"O": 0.39, "Si": 0.0, "Hf": 0.61, "Be": 0.0, "Ge": 0.0}, "threshold_shift_V": 0.942, "largest_force_left_eV_per_angstrom": 0.116, "dopants": {"Be": {"effective_coordination_number": 2.7, "oxygen_bond_angstrom": 1.557, "share_of_its_oxygens_on_Si": 0.67, "share_of_its_oxygens_on_Hf": 0.33}, "Ge": {"effective_coordination_number": 4.19, "oxygen_bond_angstrom": 1.783, "share_of_its_oxygens_on_Si": 0.19, "share_of_its_oxygens_on_Hf": 0.67}}, "Si_O_Si_bridges": 44, "oxygens_on_one_Si": 8, "O_O_bonds": 0}, "structure_from_the_learned_potentials": {"cell_angstrom": [10.5, 10.5, 29.0], "elements": "O O O O Si O Si O O O O O Si O O Si Si Si O Si Si O O O Si O Si O O Si O O O Si O O O O O Si Si O O Si O O O O O Si Si O O O O O O Si Si O Si O O O Si Si O O Si O O Si O O Hf Hf O O O O O O O O O Hf Hf O Hf O Hf Hf Hf Hf O O Hf O Hf O O O O O O O O Hf Hf O Hf Hf Hf O O O Hf O O O O O O Hf O Hf O O O O O O Hf Hf O O O Hf O O O O Hf Hf Be Ge O O O O O O Be Ge O O Ge O Ge O Ge Ge O O O O", "tags": "1011000011011110101110010000111011011111000100010111010000001110010100101121121211222112121112222122121112122222112222212112111112122121111222121111111111111111111111", "positions_angstrom": [[4.318, 8.669, 9.737], [8.443, 6.073, 7.944], [6.98, 7.679, 11.724], [0.244, 3.156, 16.214], [9.724, 2.888, 8.425], [2.887, 0.908, 8.129], [4.263, 3.494, 7.097], [10.034, 6.24, 5.934], [0.833, 9.164, 10.234], [9.485, 0.109, 11.314], [4.219, 4.968, 6.43], [9.944, 6.557, 10.436], [3.453, 1.79, 9.349], [5.455, 6.237, 10.231], [1.139, 6.49, 12.484], [7.697, 0.242, 5.955], [1.496, 2.805, 11.483], [8.454, 5.959, 6.31], [3.068, 3.088, 15.272], [2.338, 5.628, 11.897], [6.32, 8.794, 12.709], [3.634, 6.554, 8.292], [2.22, 6.694, 6.128], [10.432, 2.551, 11.703], [1.938, 1.7, 7.043], [7.77, 4.581, 5.72], [6.352, 8.117, 6.214], [4.83, 7.526, 6.07], [7.768, 5.332, 10.344], [5.141, 9.924, 10.365], [6.579, 5.266, 12.664], [3.028, 2.708, 6.341], [8.905, 8.799, 9.086], [9.052, 5.632, 9.42], [8.655, 2.882, 7.238], [9.015, 2.02, 9.622], [5.375, 8.114, 13.821], [3.193, 4.892, 13.114], [2.23, 1.914, 10.392], [9.17, 1.667, 11.192], [7.491, 9.409, 8.598], [9.236, 10.458, 5.511], [0.541, 7.594, 8.028], [0.207, 9.612, 11.693], [6.641, 9.567, 5.482], [3.904, 3.24, 8.69], [10.012, 4.357, 9.06], [6.669, 9.923, 9.855], [6.643, 8.289, 7.797], [4.142, 7.039, 9.762], [6.679, 6.093, 11.299], [1.27, 10.372, 12.597], [7.672, 0.173, 7.589], [9.966, 8.356, 12.38], [0.144, 10.117, 7.796], [0.609, 8.67, 5.627], [5.844, 3.1, 6.926], [0.024, 8.908, 8.876], [0.727, 7.261, 6.428], [7.322, 1.73, 5.402], [10.096, 6.768, 12.081], [1.782, 4.327, 11.092], [3.081, 6.622, 10.895], [1.306, 0.767, 5.871], [0.179, 10.134, 6.166], [2.418, 3.758, 13.974], [0.671, 2.4, 7.844], [9.157, 5.865, 13.004], [3.73, 6.478, 6.694], [7.495, 7.1, 5.668], [4.593, 0.906, 10.04], [7.357, 3.101, 6.309], [8.054, 6.997, 18.047], [5.938, 0.612, 17.609], [7.491, 7.159, 23.169], [2.883, 3.583, 19.748], [0.304, 6.974, 18.285], [8.639, 1.91, 23.597], [7.143, 6.553, 15.375], [8.965, 3.661, 21.784], [3.321, 7.379, 18.185], [0.093, 8.981, 19.816], [3.388, 5.406, 23.595], [0.991, 3.657, 21.592], [0.952, 8.909, 23.55], [1.395, 0.418, 19.446], [7.763, 5.275, 16.7], [8.64, 8.908, 23.598], [6.071, 3.719, 19.261], [6.24, 3.662, 21.585], [4.111, 9.32, 18.026], [2.069, 2.055, 16.679], [1.71, 7.466, 19.583], [7.491, 3.66, 23.171], [3.394, 8.913, 23.594], [6.198, 8.911, 23.539], [4.83, 8.912, 22.064], [9.246, 3.998, 18.279], [10.082, 8.91, 22.075], [3.394, 1.91, 23.593], [8.003, 9.546, 19.171], [3.71, 3.66, 21.776], [0.461, 0.79, 17.577], [9.645, 9.309, 16.395], [1.876, 5.378, 19.508], [3.715, 7.16, 21.784], [10.168, 1.651, 19.895], [4.83, 1.912, 22.064], [7.494, 0.158, 23.171], [0.95, 1.911, 23.552], [10.082, 1.911, 22.076], [2.244, 3.658, 23.174], [6.583, 0.324, 19.536], [2.059, 5.256, 16.593], [8.963, 7.163, 21.779], [6.194, 5.41, 23.541], [2.244, 7.16, 23.175], [6.241, 7.158, 21.583], [0.993, 7.162, 21.59], [5.22, 8.511, 16.597], [3.714, 0.162, 21.777], [4.109, 3.712, 18.153], [7.451, 9.73, 13.405], [2.249, 0.159, 23.176], [2.617, 9.282, 19.565], [6.532, 6.741, 19.424], [1.506, 3.116, 18.338], [2.497, 1.76, 20.279], [3.02, 0.521, 17.677], [0.946, 5.414, 23.543], [7.437, 5.161, 19.892], [8.636, 5.412, 23.594], [4.828, 5.409, 22.066], [3.834, 5.612, 17.285], [6.198, 1.912, 23.538], [5.324, 9.064, 19.638], [4.816, 5.344, 20.013], [0.574, 4.915, 17.773], [5.12, 2.032, 19.985], [8.967, 0.16, 21.785], [0.992, 0.159, 21.595], [6.242, 0.159, 21.585], [9.366, 8.496, 18.164], [10.078, 5.413, 22.07], [1.532, 0.904, 13.617], [10.045, 4.289, 15.036], [6.64, 1.48, 14.907], [1.3, 0.798, 15.183], [5.947, 5.67, 17.797], [7.583, 2.14, 19.444], [9.381, 1.011, 14.487], [2.164, 2.376, 12.984], [7.864, 5.197, 13.488], [9.159, 2.297, 18.625], [4.428, 6.052, 15.504], [6.735, 3.376, 17.171], [5.576, 7.334, 15.328], [9.787, 5.614, 16.237], [10.14, 0.431, 15.982], [7.925, 1.892, 12.25], [6.892, 1.705, 16.602], [7.814, 0.896, 13.706], [5.253, 9.766, 11.959], [8.627, 1.395, 17.092], [0.876, 4.315, 13.95], [8.291, 4.178, 14.778]]}, "structure_after_r2SCAN": {"cell_angstrom": [10.5, 10.5, 29.0], "elements": "O O O O Si O Si O O O O O Si O O Si Si Si O Si Si O O O Si O Si O O Si O O O Si O O O O O Si Si O O Si O O O O O Si Si O O O O O O Si Si O Si O O O Si Si O O Si O O Si O O Hf Hf O O O O O O O O O Hf Hf O Hf O Hf Hf Hf Hf O O Hf O Hf O O O O O O O O Hf Hf O Hf Hf Hf O O O Hf O O O O O O Hf O Hf O O O O O O Hf Hf O O O Hf O O O O Hf Hf Be Ge O O O O O O Be Ge O O Ge O Ge O Ge Ge O O O O", "tags": "1011000011011110101110010000111011011111000100010111010000001110010100101121121211222112121112222122121112122222112222212112111112122121111222121111111111111111111111", "positions_angstrom": [[4.318, 8.711, 9.691], [8.443, 6.073, 7.944], [7.026, 7.736, 11.724], [0.323, 3.381, 16.092], [9.724, 2.888, 8.425], [2.887, 0.908, 8.129], [4.263, 3.494, 7.097], [10.034, 6.24, 5.934], [0.802, 9.194, 10.251], [9.446, 0.138, 11.358], [4.219, 4.968, 6.43], [9.979, 6.553, 10.437], [3.442, 1.803, 9.342], [5.485, 6.312, 10.228], [1.212, 6.573, 12.459], [7.697, 0.242, 5.955], [1.474, 2.848, 11.45], [8.454, 5.959, 6.31], [3.149, 3.157, 15.191], [2.373, 5.669, 11.848], [6.325, 8.854, 12.676], [3.634, 6.554, 8.292], [2.22, 6.694, 6.128], [10.414, 2.58, 11.688], [1.938, 1.7, 7.043], [7.77, 4.581, 5.72], [6.352, 8.117, 6.214], [4.83, 7.526, 6.07], [7.791, 5.379, 10.349], [5.14, 9.956, 10.333], [6.639, 5.328, 12.654], [3.028, 2.708, 6.341], [8.903, 8.795, 9.097], [9.07, 5.642, 9.41], [8.655, 2.882, 7.238], [9.019, 2.009, 9.604], [5.372, 8.165, 13.775], [3.288, 4.924, 13.013], [2.21, 1.944, 10.375], [9.15, 1.694, 11.174], [7.491, 9.409, 8.598], [9.236, 10.458, 5.511], [0.541, 7.594, 8.028], [0.174, 9.64, 11.711], [6.641, 9.567, 5.482], [3.904, 3.24, 8.69], [10.012, 4.357, 9.06], [6.674, 9.943, 9.852], [6.643, 8.289, 7.797], [4.164, 7.083, 9.728], [6.706, 6.159, 11.288], [1.227, 10.403, 12.628], [7.672, 0.173, 7.589], [9.949, 8.36, 12.379], [0.144, 10.117, 7.796], [0.609, 8.67, 5.627], [5.844, 3.1, 6.926], [0.024, 8.908, 8.876], [0.727, 7.261, 6.428], [7.322, 1.73, 5.402], [10.159, 6.788, 12.067], [1.753, 4.377, 11.074], [3.095, 6.66, 10.845], [1.306, 0.767, 5.871], [0.179, 10.134, 6.166], [2.497, 3.811, 13.886], [0.671, 2.4, 7.844], [9.292, 5.822, 13.034], [3.73, 6.478, 6.694], [7.495, 7.1, 5.668], [4.591, 0.94, 10.038], [7.357, 3.101, 6.309], [8.218, 7.155, 17.996], [5.94, 0.772, 17.568], [7.705, 7.356, 23.119], [2.934, 3.788, 19.732], [0.463, 7.187, 18.17], [8.853, 2.106, 23.547], [7.248, 6.754, 15.359], [9.179, 3.858, 21.734], [3.428, 7.58, 18.136], [0.243, 9.166, 19.751], [3.603, 5.602, 23.545], [1.205, 3.853, 21.541], [1.166, 9.106, 23.5], [1.542, 0.624, 19.403], [7.862, 5.433, 16.634], [8.854, 9.104, 23.547], [6.262, 3.885, 19.213], [6.454, 3.858, 21.535], [4.211, 9.536, 17.991], [2.05, 2.271, 16.584], [1.84, 7.667, 19.511], [7.706, 3.856, 23.121], [3.609, 9.11, 23.544], [6.413, 9.108, 23.488], [5.045, 9.108, 22.014], [9.396, 4.093, 18.154], [10.297, 9.107, 22.025], [3.608, 2.107, 23.543], [8.151, 9.722, 19.107], [3.924, 3.856, 21.726], [0.298, 1.191, 17.607], [9.78, 9.513, 16.365], [1.932, 5.584, 19.485], [3.929, 7.357, 21.734], [10.354, 1.878, 19.91], [5.044, 2.108, 22.014], [7.708, 0.355, 23.12], [1.164, 2.108, 23.502], [10.296, 2.107, 22.026], [2.458, 3.855, 23.124], [6.729, 0.512, 19.473], [2.224, 5.344, 16.584], [9.178, 7.359, 21.729], [6.408, 5.607, 23.491], [2.458, 7.356, 23.125], [6.455, 7.355, 21.533], [1.207, 7.359, 21.54], [5.292, 8.669, 16.559], [3.928, 0.359, 21.727], [4.248, 3.926, 18.219], [7.414, 9.82, 13.395], [2.463, 0.356, 23.126], [2.77, 9.477, 19.562], [6.706, 6.92, 19.379], [1.616, 3.317, 18.286], [2.693, 1.933, 20.21], [2.9, 0.646, 17.61], [1.161, 5.611, 23.492], [7.622, 5.329, 19.817], [8.851, 5.609, 23.544], [5.042, 5.606, 22.016], [3.975, 5.794, 17.296], [6.412, 2.109, 23.488], [5.459, 9.256, 19.586], [5.028, 5.594, 19.974], [0.66, 5.128, 17.682], [5.36, 2.19, 19.954], [9.181, 0.356, 21.735], [1.207, 0.355, 21.545], [6.456, 0.356, 21.534], [9.498, 8.668, 18.101], [10.292, 5.61, 22.02], [1.48, 0.98, 13.603], [10.112, 4.527, 14.893], [6.564, 1.612, 14.819], [1.224, 0.966, 15.176], [6.096, 5.854, 17.751], [7.8, 2.249, 19.264], [9.34, 1.108, 14.344], [2.155, 2.423, 12.944], [7.922, 5.216, 13.442], [9.425, 2.356, 18.454], [4.56, 6.152, 15.502], [6.77, 3.539, 17.097], [5.656, 7.477, 15.308], [9.895, 5.821, 16.129], [10.044, 0.669, 15.905], [7.865, 1.971, 12.167], [6.864, 1.872, 16.51], [7.746, 1.001, 13.635], [5.238, 9.793, 11.925], [8.6, 1.547, 16.877], [0.99, 4.432, 13.875], [8.344, 4.29, 14.769]]}, "run_times": ["melt and quench of 2 cells with the learned potential PET-MAD, 64 runs (166 atoms): 2,776 to 7,722 s each on 4 vCPUs (AMD EPYC, Intel Xeon).", "r²SCAN relaxation, 128 runs (166 atoms): 108 to 814 s each on 16 vCPUs (AMD EPYC, Intel Xeon).", "HSE06 single point, 4 runs (166 atoms): 473 to 689 s each on 16 vCPUs (AMD EPYC)."]}